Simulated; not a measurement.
{"formula": "Sc3Se", "space_group": "I-4", "property": "orbital make-up of the electronic states", "method": {"name": "r²SCAN, with Löwdin's projections of the states", "program": "our DFT code", "known_error": "In our tests on 61 crystals, our DFT code and VASP agreed within 0.05 eV on a centre and 1 point on a share nine times in ten, but another choice of orbitals often changes a share by 10 to 60% of itself, and typically moves a centre by 0.1 eV, or by 0.3 for an early metal's d and 0.7 for a metal's p."}, "notes": ["Our DFT code projects the states on free atoms' orbitals, made orthogonal by Löwdin's method, and our own script averages over energy, so counts and shares are approximate.", "A shell's centre is the mean energy of the middle 80% of its filled states, over all its element's atoms, and its marks are the means around their 10% and 90% points. Its count includes its share of the bonds, so a formally empty shell has one too.", "Energies are from the Fermi level, and states are counted down to −17 eV. A shell may have gaps between its marks, so its centre is a mean and needn't be a level. Weight in a distant band can pull a mark far out, and the centre too.", "Densities of states are of both spins, and are converged to about 5%, except beside narrow peaks and in dips. Those at the Fermi level are averaged over about 0.1 eV, so beside a steep edge they take in its tail.", "The rest of the states lies in shells that aren't named, such as most elements' outer s, or in no orbital, as between the atoms. Most metals' empty p shells aren't projected on, so their neighbours' counts and shares take in part of that weight.", "The d shell of Sc is wide enough to take in part of the neighbours' states, so its weight in the filled states and at the Fermi level can be too high.", "These states are calculated without spin–orbit coupling, which would split Se 4p."], "caution": "The crystal's structure or ground state is in some doubt; see the notes after the results.", "values": {"filled_shells": {"Sc 3d": {"electrons_per_atom": 2.0, "centre_eV": -1.18, "lower_mark_eV": -5.3, "upper_mark_eV": -0.2}, "Se 4p": {"electrons_per_atom": 4.6, "centre_eV": -5.28, "lower_mark_eV": -6.2, "upper_mark_eV": -4.1}}, "states_at_the_fermi_level_per_eV_per_atom": 0.86, "mean_states_per_eV_per_atom_in_ranges_from_the_fermi_level": {"−1.5 to 0 eV": 0.99, "−0.3 to 0 eV": 1.14, "0 to 0.3 eV": 0.84, "0 to 1.5 eV": 0.92}, "shares_at_the_fermi_level_percent": {"Sc 3d": 85, "Se 4p": 2, "the rest": 13}, "states_at_the_fermi_level_per_eV_per_atom_of_its_element": {"Sc 3d": 0.98, "Se 4p": 0.055}}, "structure": {"cell": {"a": 11.178, "c": 5.433}, "sites": [["Sc", "8g", 0.0333, 0.1377, 0.225], ["Sc", "8g", 0.083, 0.6065, 0.0104], ["Sc", "8g", 0.1762, 0.7151, 0.5044], ["Se", "8g", 0.0458, 0.1984, 0.7193]], "relaxed_in": "r²SCAN", "starting_structure": "a calculated one from the Alexandria database"}, "ground_state": {"method": "r²SCAN", "program": "our DFT code", "energy_above_hull_meV_per_atom": 91, "magnetic_order": "ferromagnetic"}, "notes_on_the_results": {"notes": ["Within 1.5 eV of the Fermi level the density of states, per eV and atom and averaged over about 0.1 eV, is highest (1.26) at −0.30 eV. Within 1.5 eV of the Fermi level it is lowest (0.62) at the lower end of that range.", "The remaining notes are on the crystal's structure and ground state.", "Another structure of this formula, one from Alexandria in space group Cmcm, lies 66 meV per atom below the crystal.", "DFT often gives a metal weak moments that the real one lacks, so this one's may not be real."]}, "run_times": {"this_property": ["Our DFT code, r²SCAN single point with density of states (16 atoms, 7×7×7 k-mesh, 14×14×14 k-mesh for the density of states, spin-polarised): 12 min on 16 vCPUs (Intel Xeon)."]}}